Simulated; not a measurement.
{"formula": "Tb2Sn2O7", "space_group": "Fd-3m", "property": "orbital make-up of the electronic states", "method": {"name": "r²SCAN, with Löwdin's projections of the states", "program": "our DFT code", "known_error": "In our tests on 61 crystals, our DFT code and VASP agreed within 0.05 eV on a centre and 1 point on a share nine times in ten, but another choice of orbitals often changes a share by 10 to 60% of itself, and typically moves a centre by 0.1 eV, or by 0.3 for an early metal's d and 0.7 for a metal's p."}, "notes": ["Our DFT code projects the states on free atoms' orbitals, made orthogonal by Löwdin's method, and our own script averages over energy, so counts and shares are approximate.", "A shell's centre is the mean energy of the middle 80% of its filled states, over all its element's atoms, and its marks are the means around their 10% and 90% points. Its count includes its share of the bonds, so a formally empty shell has one too.", "What a shell has below the lowest energy that is counted, as in the 2s bands of N, O and F, is left out, so its count can be short.", "Energies are from the valence-band top, and states are counted down to −12 eV, or −17 for Sn 5s. A shell may have gaps between its marks, so its centre is a mean and needn't be a level. Weight in a distant band can pull a mark far out, and the centre too.", "The shares of the highest filled and the lowest empty state are means over any states that are degenerate with them. Those within 0.3 eV can differ, since a flatter band nearby can outweigh that state.", "The d shell of Tb is wide enough to take in part of the neighbours' states, so its weight in the filled states can be too high.", "These states are calculated without spin–orbit coupling, which would split Sn 5p.", "The remaining notes are on the crystal's structure and ground state.", "Tb is calculated as trivalent, with its 4f electrons held in the core, so their moment and levels are left out. Its PAW file is pslibrary's, regenerated with an added f projector that was set by agreement with VASP.", "Tb's filled 4f level can really lie above the anions' bands, and narrow the gap greatly.", "The gap in r²SCAN is usually too narrow, unless a real 4f level lies inside it.", "The ground state's values with spin–orbit coupling are our DFT code's without it, plus the changes that VASP finds in r²SCAN, since our DFT code can't add it with our PAW files that hold 4f electrons in the core."], "caution": "Some of these results are doubtful; see the notes after them.", "values": {"filled_shells": {"Tb 5d": {"electrons_per_atom": 1.1, "centre_eV": -2.47, "lower_mark_eV": -4.1, "upper_mark_eV": -1.1}, "Sn 5s": {"electrons_per_atom": 0.6, "centre_eV": -6.13, "lower_mark_eV": -8.5, "upper_mark_eV": -3.8}, "Sn 5p": {"electrons_per_atom": 0.9, "centre_eV": -3.59, "lower_mark_eV": -5.0, "upper_mark_eV": -1.7}, "O 2p": {"electrons_per_atom": 5.0, "centre_eV": -2.05, "lower_mark_eV": -4.6, "upper_mark_eV": -0.5}}, "shares_within_0.3_eV_of_the_valence_band_top_percent": {"O 2p": 96, "Tb 5d": 1, "the rest": 2}, "shares_within_0.3_eV_of_the_conduction_band_bottom_percent": {"Sn 5s": 33, "O 2p": 17, "Tb 5d": 1, "Sn 5p": 1, "the rest": 48}, "shares_of_the_highest_filled_state_percent": {"O 2p": 96, "Tb 5d": 1, "the rest": 2}, "shares_of_the_lowest_empty_state_percent": {"Sn 5s": 33, "O 2p": 14, "Tb 5d": 2, "the rest": 52}}, "structure": {"origin_choice": 2, "cell": {"a": 10.417}, "sites": [["Tb", "16c", 0, 0, 0], ["Sn", "16d", 0.5, 0.5, 0.5], ["O", "8a", 0.125, 0.125, 0.125], ["O", "48f", 0.4128, 0.125, 0.125]], "relaxed_in": "r²SCAN", "starting_structure": "a calculated one from the Materials Project"}, "ground_state": {"method": "r²SCAN", "program": "our DFT code", "energy_above_hull_meV_per_atom": 0, "magnetic_order_without_4f_moments": "none"}, "notes_on_the_results": {"notes": ["The rest of the states lies in shells that aren't named, such as most elements' outer s, or in no orbital, as between the atoms. At the conduction-band bottom it is so large that the named shells are a poor description. Most metals' empty p shells aren't projected on, so their neighbours' counts and shares take in part of that weight."]}, "run_times": {"this_property": ["Our DFT code, r²SCAN single point with density of states (22 atoms, 4×4×4 k-mesh, 9×9×9 k-mesh for the density of states): 16 s on 16 vCPUs (AMD EPYC)."]}}